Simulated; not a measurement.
{"formula": "Ni3In2Te2", "space_group": "R-3m", "property": "electric field gradients and quadrupole couplings", "method": {"name": "r²SCAN", "program": "our DFT code", "known_error": "In our tests on 74 crystals, none a known magnet or with a U, 83 quadrupole couplings lay typically 10% from the measured ones, but small ones can be far off, and in four salts with nearly degenerate d orbitals Fe's Mössbauer splittings were mostly 1.6 to 3 times too large."}, "notes": ["The gradients are for atoms at rest. Vzz is the tensor's principal value of largest size. A coupling is the size of eQVzz/h, for the isotope's tabulated quadrupole moment Q (Stone, IAEA, INDC(NDS)-0833, 2021). A site's number counts its element's sites in the structure's order.", "Spin–orbit coupling is left out, which can move the gradients at and beside In and Te. In our tests it moved some heavy elements' by next to nothing, and Bi's in Bi₂Se₃ by over half.", "The gradient at Ni is less sure than the known error says. In our repeats of gradients over 0.3 × 10²¹ V/m² that passed our other checks, our DFT code's and VASP's sizes differed by over a quarter at 17 of 48 sites of Ni and 12 of 44 of Ir, against 4% of all others.", "The gradients are those of the magnetic state, whose order, uneven filling of the orbitals or slight distortion can give a site a gradient or an asymmetry that the structure's symmetry forbids. Where it makes a site's atoms differ, the largest is given. An NQR line leaves out the hyperfine field of that order, which would split it."], "caution": "Some of these results are doubtful; see the notes after them.", "structure": {"cell": {"a": 5.471, "c": 15.558}, "sites": [["Ni", "9d", 0.5, 0, 0.5], ["In", "3a", 0, 0, 0], ["In", "3b", 0, 0, 0.5], ["Te", "6c", 0, 0, 0.286]], "relaxed_in": "r²SCAN", "starting_structure": "a calculated one from the Alexandria database"}, "values": {"sites": {"Ni": {"Vzz_1e21_V_per_m2": 2.59, "asymmetry": 0.21, "isotope": "61Ni", "quadrupole_coupling_size_MHz": 10.1, "highest_NQR_line_MHz": 5.1}, "In1": {"Vzz_1e21_V_per_m2": -12.8, "asymmetry": 0.0, "Vzz_axis": "along c", "isotope": "115In", "quadrupole_coupling_size_MHz": 239, "highest_NQR_line_MHz": 39.8}, "In2": {"Vzz_1e21_V_per_m2": 26.9, "asymmetry": 0.0, "Vzz_axis": "along c", "isotope": "115In", "quadrupole_coupling_size_MHz": 503, "highest_NQR_line_MHz": 83.8}, "Te": {"Vzz_1e21_V_per_m2": -12.8, "asymmetry": 0.0}}}, "ground_state": {"method": "r²SCAN", "program": "our DFT code", "energy_above_hull_meV_per_atom": 136, "magnetic_order": "ferromagnetic", "kind_of_order_is_decided_in_this_method": false}, "notes_on_the_results": {"notes": ["By Löwdin's projections, In1's p orbital along the axis of Vzz holds 0.84 electrons, and the two across it 0.56 each on average; In2's p orbital along the axis of Vzz holds 0.43 electrons, and the two across it 0.79 each on average. These counts move charge from anions to cations, so they compare only between sites with like neighbours, and to about 0.03 electron. In our tests such counts followed large changes of a gradient, but not always those of about 10%.", "At Ni and Te, a coarser mesh of k-points may change the gradient by up to a quarter, or by 0.04 × 10²¹ V/m² where it is small.", "The remaining notes are on the crystal's structure and ground state.", "The magnetic order is undecided, since the lowest states are too close to rank with confidence. DFT often gives a metal weak moments that the real one lacks, so this one's may not be real."]}, "run_times": {"this_property": ["Our DFT code, r²SCAN single point with electric field gradients, 2 runs (7 atoms, spin-polarised): 34 s (1,600 k-points) and 87 s (15×15×15 k-mesh) on 16 vCPUs (AMD EPYC).", "Our DFT code, r²SCAN single point (7 atoms, 9×9×9 k-mesh, spin-polarised): 88 s on 4 vCPUs (Intel Xeon).", "Together these used 38 vCPU-minutes."]}}